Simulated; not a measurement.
{"formula": "Mg6ZnCrO8", "space_group": "P4/mmm", "property": "plasma frequency and Fermi velocity", "method": {"name": "r²SCAN+U (U = 1 eV on Cr)", "program": "The DFT code and BoltzTraP2 26.3.1", "known_error": "In our tests on 28 metals, its plasma frequencies missed the measured ones by 13% in the median and were mostly too high, most of all in the magnets Fe and FeSn, at 1.7 and 2.6 times the measured."}, "notes": ["BoltzTraP2 interpolated the bands from 324 irreducible k-points. The sums over the Fermi surface are at 300 K, without spin–orbit coupling. The plasma frequency is Drude's, unscreened. All electrons are taken to have one mean free path λ, which isn't calculated. Correlations that make electrons heavier are left out.", "These figures depend on the U, and this method can leave a real Mott insulator metallic.", "These are the figures of the magnetic order that is given, and can change much with that order.", "The remaining notes are on the crystal's structure and ground state.", "r²SCAN+U can choose the wrong magnetic order, or give one to a crystal that really has none."], "caution": "The crystal's structure or ground state is in some doubt; see the notes after the results.", "structure": {"cell": {"a": 4.263, "c": 8.395}, "sites": [["Mg", "1a", 0, 0, 0], ["Mg", "1c", 0.5, 0.5, 0], ["Mg", "4i", 0, 0.5, 0.2505], ["Zn", "1b", 0, 0, 0.5], ["Cr", "1d", 0.5, 0.5, 0.5], ["O", "2e", 0, 0.5, 0.5], ["O", "2f", 0, 0.5, 0], ["O", "2g", 0, 0, 0.247], ["O", "2h", 0.5, 0.5, 0.248]], "relaxed_in": "r²SCAN+U (U = 1 eV on Cr)", "starting_structure": "a calculated one from the Materials Project"}, "values": {"plasma_frequency_eV": 1.85, "rms_fermi_velocity_1e5_m_per_s": 4.58, "resistivity_times_mean_free_path_1e-16_ohm_m2": 67.9, "lowest_plasma_frequency_eV": 0.72, "highest_plasma_frequency_eV": 2.21, "resistivity_times_mean_free_path_along_best_axis_1e-16_ohm_m2": 47.9, "resistivity_times_mean_free_path_along_worst_axis_1e-16_ohm_m2": 407, "spin_polarisation_of_current_percent": 88}, "ground_state": {"method": "r²SCAN+U", "program": "dft", "energy_above_hull_meV_per_atom": 111, "magnetic_order": "ferromagnetic", "kind_of_order_is_decided_in_this_method": false}, "notes_on_the_results": {"notes": ["The plasma frequency is 2.21 eV in the ab plane and 0.72 along c, with a root mean square of 1.85.", "The resistivity times λ is 47.9 × 10⁻¹⁶ Ω m² in the ab plane and 407 along c, with a harmonic mean of 67.9.", "The mean plasma frequency is 1.80 eV for the majority spin and 0.45 eV for the minority spin, which add in squares. In these sums the two spins have 0.06 and 0.00 states per eV and atom. With one relaxation time, the current's spin polarisation is 88%, in favour of the majority spin.", "The remaining notes are on the crystal's structure and ground state.", "The magnetic order is undecided, since the lowest states are too close to rank with confidence.", "The Cr ions lie on a symmetry axis and, by a rough count from the net moment, may have their d level partly filled, and no run started from a Jahn–Teller distortion that alternates from ion to ion. So r²SCAN+U could have missed a gap that needs such a distortion, or an order of the orbitals or charges.", "The ground state's Fermi level lies about 1.6 eV above a gap of about 0.6 eV, with 1 electron between them for every 16 atoms.", "The crystal comes out as a metal with its U, which suits insulators: a U favours moments, and an order of charges or orbitals that would open a gap can be missed."]}, "run_times": {"this_property": ["r²SCAN+U single point with band energies, 5 runs (16 atoms, 1,352 k-points, spin-polarised): from 20 s (bands at 140 k-points) to 40 s (bands at 320 k-points) on 16 vCPUs (AMD EPYC), summing to 2.4 min.", "BoltzTraP2, band interpolation and Boltzmann transport, 3 runs (16 atoms, 4 bands): from 2 s (60 irreducible k-points) to 3 s (324 irreducible k-points) on 4 vCPUs (AMD EPYC), summing to 7 s.", "Together these used 39 vCPU-minutes."]}}